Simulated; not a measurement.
{"formula": "Ba2HfSnO6", "space_group": "Fm-3m", "property": "surface energy and band edges", "of": {"face": "(3 1 1)", "terminations": ["BaO (out of BaO3), with Sn at 0.63 Å beneath it as cut", "2 O (out of BaO3), with Hf at 0.63 Å beneath it as cut"]}, "method": {"name": "r²SCAN on a slab", "program": "dft"}, "notes": ["The cut shares one plane's atoms unevenly between the two sides, and a face that ends in a whole plane can have very different values.", "The cut breaks 24.5 Ba–O (2.94 Å), 7.0 Sn–O (2.07 Å) and 1.7 Hf–O (2.08 Å) bonds per nm², for the two new faces together.", "The slab's two sides differ, so its energy and stress are their means, and any pair of numbers is in the order of the terminations.", "The slab is bare and stoichiometric. A learned potential (PET-OMat) chose its cut.", "The values leave out spin–orbit coupling.", "The remaining notes are on the crystal's structure and ground state.", "The gap in r²SCAN is typically 20 to 30% too narrow, by our tests."], "caution": "Some of these results are doubtful; see the notes after them.", "structure": {"cell": {"a": 8.304}, "sites": [["Ba", "8c", 0.25, 0.25, 0.25], ["Hf", "4a", 0, 0, 0], ["Sn", "4b", 0.5, 0.5, 0.5], ["O", "24e", 0.2505, 0, 0]], "relaxed_in": "r²SCAN", "starting_structure": "a calculated one from the Alexandria database", "slab": {"atoms": 70, "thickness_A": 17.5, "surface_cell": {"a": 5.87, "b": 10.17, "gamma": 106.8}}}, "values": {"mean_surface_energy_J_per_m2": null, "ionisation_energy_eV": null, "electron_affinity_eV": null}, "ground_state": {"method": "r²SCAN", "program": "dft", "energy_above_hull_meV_per_atom": 0, "magnetic_order": "none"}, "notes_on_the_results": {"notes": ["As cut, the slab has an electric field inside, from a polar cut or from charge that passes between its sides, and it wasn't relaxed. Another termination of this face needn't have one. Such a field tilts a slab's levels, and makes its energy depend on its thickness. So its figures are unreliable, and none is given as a value."], "on_the_method": {"known_error": "None applies, since it gives no value."}}, "run_times": {"this_property": ["The learned potential PET-OMat, first guess at the structure, which DFT may not use (10 atoms): 11 s on 4 vCPUs (AMD EPYC).", "The learned potential PET-OMat, screening and relaxations of candidate slabs, 3 runs (at most 128 atoms): from 46 s (1 face) to 3.9 min (8 faces) on 16 vCPUs (AMD EPYC), summing to 7.0 min.", "r²SCAN single point, 10 runs: from 9 s (10 atoms, 108 k-points) to 1.8 min (10 atoms, 1,560 k-points) on 4 vCPUs (AMD EPYC), summing to 5.7 min.", "r²SCAN single point, 9 runs (cell with vacuum): from 19 s (40 atoms, 12 k-points) to 4.6 min (70 atoms, 60 k-points) on 16 vCPUs (AMD EPYC), summing to 16 min.", "r²SCAN relaxation in a fixed cell, 6 runs (cell with vacuum): from 14 s (30 atoms, 9 k-points, 5 steps) to 1.8 min (140 atoms, 3 k-points, 7 steps) on 16 vCPUs (AMD EPYC), summing to 4.8 min.", "r²SCAN single point with band energies, 3 runs (cell with vacuum): from 38 s (50 atoms, 16 k-points, bands at 17 k-points) to 4.7 min (140 atoms, 8 k-points, bands at 13 k-points) on 16 vCPUs (AMD EPYC), summing to 6.4 min.", "r²SCAN single point with band energies (10 atoms, 4×4×4 k-mesh, bands at 1 k-point): 5 s on 4 vCPUs (AMD EPYC).", "HSE06 single point (10 atoms, 4×4×4 k-mesh): 7 s on 16 vCPUs (AMD EPYC).", "HSE06 single point, 3 runs (cell with vacuum): from 23 s (30 atoms, 9 k-points) to 3.8 min (100 atoms, 3 k-points) on 16 vCPUs (AMD EPYC), summing to 5.3 min.", "Together these used 11 vCPU-hours.", "These runs were for 5 cuts of its faces together."]}}